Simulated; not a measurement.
{"material": "Sb on c-BN(110)", "family": "contacts to nitride semiconductors", "design": {"semiconductor": "c-BN", "face": "(110)", "contact": "Sb"}, "name": "Sb on c-BN(110)", "semiconductor": "c-BN", "semiconductor_face": "(110)", "contact": "Sb", "contact_structure": "arsenic type", "contact_space_group": "R-3m", "spin": "none, so any magnetic order is left out", "terminating_element": null, "segregated_element": null, "method": "Periodic cells of alternating semiconductor and contact, each with two interfaces and its own orientation of the contact, which takes the strain. The learned potential PET-MAD chose each cell's endings and arrangement. Our DFT code then relaxed all but the semiconductor's middle in r²SCAN (PAW, 480 eV). A barrier joins r²SCAN's Fermi level to the bulk's HSE06 band edges through the electrostatic potential in that middle, with spin–orbit coupling in the valence edge. It and the interface energy are means of the cell's two interfaces. The interface energy is against the bulk semiconductor and the strained contact, whose strain energy is the learned potential's, at the chemical potentials given, which are in the middle of any range that is left free, and against the pure element for any added atoms. That with no reservoir has each cell at the potentials that favour it least, of those that the two crystals allow. A relaxation has settled once its forces are under 0.12 eV/Å and the next step promises under 0.03 eV, or once they are under 0.35 eV/Å and two steps have gained under 0.03 eV.", "check_against_measurements": {"summary": "This method failed its comparison with measurements on such contacts. Against published electron barriers of 13 contacts on GaN and AlN, it was 1.16 eV off (root mean square), though studies of n-type and p-type layers differ by more than that among themselves. Within one study, the difference between two contacts was 1.00 eV off, which is worse than the 0.42 eV of predicting none. AlGaN₂, BN, most compounds and interface energies are unchecked. That comparison came before the search was made to favour stoichiometric faces, and a rerun of most of its cases was still worse than predicting none. The calculated gaps of GaN and AlN are 3.15 and 5.61 eV, against a measured 3.43 (Liu et al., MRS Proceedings) and 6.02 (Physical Review B 82, 075208, 2010). So these values are this method's, and aren't known to be a real contact's.", "properties": {}}, "notes": ["every interface is clean and at 0 K; the search lets the outer 3 to 4 Å of each crystal mix, which for a reactive metal can take up most or all of the contact, as that may be only 11 Å thick", "the search is short and can miss the lowest arrangement, and the barriers have no image lowering or band bending", "the k-mesh is shifted to leave out the zone's centre, so states at a band's very edge aren't sampled; a negative barrier means that the Fermi level lies in the band, and its size is rough", "VASP supplied the band edges' small steps from the k-mesh to the true extrema, and the spin–orbit shift", "in choosing the cells, any more or less N than a stoichiometric face has was priced at whichever end of the semiconductor's range of chemical potentials favours it least"], "electron_barrier_eV": 2.25, "hole_barrier_eV": 3.53, "hse06_band_gap_eV": 5.78, "interface_energy_J_per_m2": 3.31, "interface_energy_with_no_reservoir_J_per_m2": 3.31, "values_are": "means over the cells", "cells_without_a_result": 0, "barrier_standard_error_eV": 0.16, "barrier_standard_error_is": "from these cells' scatter", "chemical_potentials_against_the_elements_eV": {"B": -1.32, "N": -1.32, "Sb": 0.0}, "cells": [{"contact_face": "(01-12)", "contact_strains_percent": [-3.9, -3.9], "area_angstrom2": 55.4, "formula": "B96N96Sb30", "electron_barrier_eV": 1.93, "hole_barrier_eV": 3.85, "interface_energy_J_per_m2": 3.29, "k_mesh": [6, 2, 1], "largest_force_eV_per_angstrom": 0.101, "relaxation_settled": true, "thickest_mixed_layer_angstrom": 0.0, "contact_atoms": 30, "contact_atoms_over_3.6_angstrom_from_the_semiconductors": 24, "structure_from_the_learned_potential": {"lattice_angstrom": [[2.555, 3.613, 0.0], [-10.22, 7.227, 0.0], [1.64, -0.926, 37.904]], "species": ["Sb", "Sb", "Sb", "Sb", "Sb", "Sb", "N", "N", "N", "N", "N", "N", "B", "B", "B", "B", "B", "B", "B", "B", "N", "N", "B", "B", "B", "N", "N", "N", "N", "B", "N", "N", "N", "N", "N", "N", "B", "B", "B", "B", "B", "B", "B", "B", "B", "B", "B", "N", "N", "N", "N", "N", "B", "N", "B", "N", "B", "B", "N", "N", "N", "B", "B", "B", "N", "N", "N", "N", "N", "N", "N", "N", "B", "B", "B", "B", "B", "B", "N", "N", "N", "N", "N", "N", "B", "B", "B", "B", "B", "B", "N", "N", "N", "N", "N", "N", "B", "B", "B", "B", "B", "B", "N", "N", "N", "N", "N", "N", "B", "B", "B", "B", "B", "B", "N", "N", "N", "N", "N", "N", "B", "B", "B", "B", "B", "B", "N", "N", "N", "N", "N", "N", "B", "B", "B", "B", "B", "B", "N", "B", "N", "B", "B", "N", "N", "B", "B", "N", "B", "N", "N", "B", "N", "N", "B", "N", "N", "B", "N", "B", "B", "B", "B", "B", "B", "B", "B", "B", "N", "N", "N", "N", "N", "N", "N", "N", "B", "N", "B", "N", "B", "B", "N", "B", "B", "N", "B", "B", "B", "B", "B", "B", "N", "N", "N", "N", "N", "N", "Sb", "Sb", "Sb", "Sb", "Sb", "Sb", "Sb", "Sb", "Sb", "Sb", "Sb", "Sb", "Sb", "Sb", "Sb", "Sb", "Sb", "Sb", "Sb", "Sb", "Sb", "Sb", "Sb", "Sb"], "cartesian_positions_angstrom": [[-1.793, 3.584, -12.796], [-5.186, 6.0, -12.866], [-8.608, 8.408, -12.809], [-8.02, 5.612, -12.848], [-4.627, 3.194, -12.831], [-1.21, 0.783, -12.771], [-2.558, 2.632, -9.582], [0.0, 2.635, -9.577], [-5.113, 6.247, -9.575], [-7.663, 9.866, -9.575], [-7.664, 6.249, -9.57], [-2.557, 6.245, -9.58], [-1.277, 1.976, -9.349], [-1.279, 5.587, -9.347], [1.279, 1.979, -9.349], [-6.391, 9.208, -9.337], [-6.39, 5.592, -9.333], [-3.836, 5.592, -9.341], [-2.557, 3.598, -8.33], [0.0, 3.603, -8.331], [-1.281, 4.48, -8.331], [1.278, 4.483, -8.33], [0.004, -0.008, -8.328], [-5.111, 7.215, -8.326], [-7.663, 7.22, -8.324], [-3.832, 4.482, -8.33], [-3.834, 8.093, -8.325], [-8.939, 8.099, -8.327], [-6.385, 8.098, -8.324], [-5.11, 3.602, -8.326], [-2.553, 2.701, -7.019], [-0.001, 2.702, -7.022], [-7.664, 6.312, -7.019], [-5.108, 6.318, -7.015], [-7.668, 9.928, -7.021], [-2.556, 6.314, -7.019], [-1.275, 1.801, -6.995], [-1.275, 5.416, -6.996], [1.276, 1.802, -6.994], [-6.383, 5.418, -6.99], [-6.39, 9.031, -6.989], [-3.832, 5.416, -6.991], [-2.554, 3.609, -5.736], [0.003, 3.608, -5.738], [-5.109, 7.225, -5.733], [-0.0, -0.006, -5.739], [-7.667, 7.22, -5.737], [-1.276, 4.509, -5.749], [-1.277, 0.897, -5.745], [-3.831, 4.511, -5.745], [-6.39, 8.121, -5.743], [-6.385, 4.509, -5.746], [-5.107, 3.609, -5.737], [-8.944, 8.122, -5.745], [-1.275, 5.418, -4.462], [-5.112, 6.319, -4.468], [-3.831, 5.42, -4.46], [-1.276, 1.806, -4.461], [-7.666, 9.935, -4.468], [-0.0, 2.707, -4.469], [-2.555, 2.707, -4.469], [1.278, 1.806, -4.462], [-6.388, 9.033, -4.461], [-6.388, 5.417, -4.461], [-7.665, 6.321, -4.467], [-2.553, 6.321, -4.47], [-6.387, 8.13, -3.194], [-3.832, 4.517, -3.194], [-6.387, 4.517, -3.194], [-1.278, 4.517, -3.194], [-8.942, 8.13, -3.194], [-1.278, 0.903, -3.194], [-7.665, 7.227, -3.194], [-5.11, 3.613, -3.194], [-5.11, 7.227, -3.194], [-2.555, 3.613, -3.194], [-10.22, 7.227, -3.194], [0.0, 3.613, -3.194], [-7.665, 6.323, -1.916], [-2.555, 6.323, -1.916], [-5.11, 6.323, -1.916], [-2.555, 2.71, -1.916], [-7.665, 9.936, -1.916], [0.0, 2.71, -1.916], [-6.387, 9.033, -1.916], [-3.832, 5.42, -1.916], [-6.387, 5.42, -1.916], [-1.278, 5.42, -1.916], [1.278, 1.807, -1.916], [-1.278, 1.807, -1.916], [-6.387, 8.13, -0.639], [-3.832, 4.517, -0.639], [-6.387, 4.517, -0.639], [-1.278, 4.517, -0.639], [-8.942, 8.13, -0.639], [-1.278, 0.903, -0.639], [-7.665, 7.227, -0.639], [-5.11, 3.613, -0.639], [-5.11, 7.227, -0.639], [-2.555, 3.613, -0.639], [0.0, 0.0, -0.639], [0.0, 3.613, -0.639], [-7.665, 6.323, 0.639], [-2.555, 6.323, 0.639], [-5.11, 6.323, 0.639], [-2.555, 2.71, 0.639], [-7.665, 9.936, 0.639], [0.0, 2.71, 0.639], [-6.387, 9.033, 0.639], [-3.832, 5.42, 0.639], [-6.387, 5.42, 0.639], [-1.278, 5.42, 0.639], [-8.942, 9.033, 0.639], [-1.278, 1.807, 0.639], [-6.387, 8.13, 1.916], [-3.832, 4.517, 1.916], [-6.387, 4.517, 1.916], [-1.278, 4.517, 1.916], [-8.942, 8.13, 1.916], [-1.278, 0.903, 1.916], [-7.665, 7.227, 1.916], [-5.11, 3.613, 1.916], [-5.11, 7.227, 1.916], [-2.555, 3.613, 1.916], [-10.22, 7.227, 1.916], [0.0, 3.613, 1.916], [-7.665, 6.323, 3.194], [-2.555, 6.323, 3.194], [-5.11, 6.323, 3.194], [-2.555, 2.71, 3.194], [-7.665, 9.936, 3.194], [0.0, 2.71, 3.194], [-6.387, 9.033, 3.194], [-3.832, 5.42, 3.194], [-6.387, 5.42, 3.194], [-1.278, 5.42, 3.194], [1.278, 1.807, 3.194], [-1.278, 1.807, 3.194], [-1.278, 4.512, 4.467], [-2.554, 3.61, 4.462], [-1.277, 0.901, 4.468], [0.002, 3.612, 4.462], [0.0, -0.003, 4.463], [-6.388, 8.129, 4.469], [-8.944, 8.127, 4.467], [-7.664, 7.226, 4.461], [-5.111, 3.612, 4.463], [-3.833, 4.512, 4.468], [-5.11, 7.225, 4.462], [-6.389, 4.516, 4.469], [-2.556, 2.705, 5.748], [-1.276, 5.416, 5.736], [-0.002, 2.704, 5.746], [-7.667, 9.931, 5.748], [-1.279, 1.801, 5.74], [-7.666, 6.317, 5.744], [-5.111, 6.318, 5.748], [-6.388, 9.03, 5.74], [-2.554, 6.32, 5.752], [1.276, 1.802, 5.738], [-3.831, 5.417, 5.736], [-6.387, 5.416, 5.74], [-2.553, 3.609, 6.998], [-0.002, 3.61, 6.996], [-0.0, -0.001, 6.996], [-7.668, 7.224, 6.992], [-5.109, 3.616, 6.997], [-5.115, 7.227, 6.993], [-1.28, 4.512, 7.021], [-1.28, 0.896, 7.023], [-8.944, 8.125, 7.022], [-6.393, 8.124, 7.023], [-6.392, 4.508, 7.021], [-3.83, 4.512, 7.021], [-2.558, 2.677, 8.335], [-7.664, 6.294, 8.331], [-3.837, 5.411, 8.332], [-2.559, 6.289, 8.332], [-6.387, 5.414, 8.328], [-7.667, 9.909, 8.331], [1.276, 1.802, 8.334], [-1.279, 1.797, 8.336], [-5.112, 6.294, 8.332], [-6.388, 9.033, 8.33], [-1.28, 5.408, 8.337], [-0.003, 2.68, 8.332], [-2.556, 3.782, 9.353], [-5.111, 3.782, 9.347], [-5.116, 7.404, 9.34], [-7.667, 7.405, 9.34], [-0.001, 0.174, 9.351], [-0.0, 3.786, 9.355], [-6.389, 8.064, 9.573], [-8.942, 8.06, 9.576], [-3.836, 4.442, 9.585], [-3.834, 8.055, 9.575], [1.277, 4.446, 9.582], [-1.281, 4.442, 9.584], [-0.148, 2.651, 12.759], [-3.546, 5.055, 12.775], [-6.957, 7.473, 12.851], [-2.974, 2.256, 12.757], [-9.786, 7.081, 12.834], [-6.39, 4.668, 12.816], [-0.006, 2.861, 15.739], [-3.399, 5.262, 15.736], [-6.812, 7.67, 15.8], [-7.383, 10.49, 15.775], [-0.558, 5.678, 15.73], [-3.964, 8.075, 15.773], [-0.402, 5.898, 18.912], [-3.813, 8.311, 18.938], [-7.226, 10.722, 18.991], [-0.153, 2.647, 18.927], [-3.559, 5.053, 18.912], [-6.971, 7.466, 18.963], [-3.411, 5.266, 22.085], [-6.828, 7.681, 22.138], [-0.005, 2.86, 22.15], [-0.567, 5.676, 22.114], [-3.983, 8.081, 22.115], [-7.386, 10.498, 22.152]]}, "structure_relaxed_in_r2scan": {"lattice_angstrom": [[2.555, 3.613, 0.0], [-10.22, 7.227, 0.0], [1.683, -0.936, 38.083]], "species": ["Sb", "Sb", "Sb", "Sb", "Sb", "Sb", "N", "N", "N", "N", "N", "N", "B", "B", "B", "B", "B", "B", "B", "B", "N", "N", "B", "B", "B", "N", "N", "N", "N", "B", "N", "N", "N", "N", "N", "N", "B", "B", "B", "B", "B", "B", "B", "B", "B", "B", "B", "N", "N", "N", "N", "N", "B", "N", "B", "N", "B", "B", "N", "N", "N", "B", "B", "B", "N", "N", "N", "N", "N", "N", "N", "N", "B", "B", "B", "B", "B", "B", "N", "N", "N", "N", "N", "N", "B", "B", "B", "B", "B", "B", "N", "N", "N", "N", "N", "N", "B", "B", "B", "B", "B", "B", "N", "N", "N", "N", "N", "N", "B", "B", "B", "B", "B", "B", "N", "N", "N", "N", "N", "N", "B", "B", "B", "B", "B", "B", "N", "N", "N", "N", "N", "N", "B", "B", "B", "B", "B", "B", "N", "B", "N", "B", "B", "N", "N", "B", "B", "N", "B", "N", "N", "B", "N", "N", "B", "N", "N", "B", "N", "B", "B", "B", "B", "B", "B", "B", "B", "B", "N", "N", "N", "N", "N", "N", "N", "N", "B", "N", "B", "N", "B", "B", "N", "B", "B", "N", "B", "B", "B", "B", "B", "B", "N", "N", "N", "N", "N", "N", "Sb", "Sb", "Sb", "Sb", "Sb", "Sb", "Sb", "Sb", "Sb", "Sb", "Sb", "Sb", "Sb", "Sb", "Sb", "Sb", "Sb", "Sb", "Sb", "Sb", "Sb", "Sb", "Sb", "Sb"], "cartesian_positions_angstrom": [[-1.84, 3.6, -13.041], [-5.229, 6.001, -13.065], [-8.655, 8.402, -12.965], [-8.042, 5.631, -13.017], [-4.649, 3.24, -13.065], [-1.243, 0.828, -12.957], [-2.558, 2.65, -9.566], [0.0, 2.654, -9.57], [-5.109, 6.269, -9.558], [-7.66, 9.882, -9.568], [-7.66, 6.27, -9.558], [-2.556, 6.265, -9.563], [-1.276, 1.983, -9.372], [-1.278, 5.598, -9.358], [1.28, 1.987, -9.375], [-6.385, 9.218, -9.361], [-6.386, 5.606, -9.35], [-3.832, 5.601, -9.354], [-2.555, 3.619, -8.35], [0.002, 3.62, -8.354], [-1.277, 4.497, -8.33], [1.278, 4.5, -8.332], [0.002, 0.012, -8.354], [-5.11, 7.24, -8.345], [-7.663, 7.242, -8.348], [-3.832, 4.498, -8.327], [-3.831, 8.114, -8.324], [-8.941, 8.117, -8.331], [-6.386, 8.118, -8.326], [-5.11, 3.623, -8.347], [-2.554, 2.71, -7.018], [0.001, 2.71, -7.02], [-7.664, 6.328, -7.016], [-5.108, 6.326, -7.015], [-7.665, 9.94, -7.019], [-2.553, 6.324, -7.017], [-1.276, 1.811, -7.008], [-1.276, 5.423, -7.006], [1.278, 1.813, -7.008], [-6.387, 5.429, -7.001], [-6.388, 9.043, -7.004], [-3.831, 5.426, -7.003], [-2.554, 3.61, -5.747], [0.001, 3.609, -5.749], [-5.11, 7.225, -5.745], [-0.0, -0.002, -5.748], [-7.665, 7.226, -5.746], [-1.277, 4.513, -5.747], [-1.278, 0.9, -5.748], [-3.832, 4.514, -5.746], [-6.387, 8.129, -5.746], [-6.386, 4.514, -5.746], [-5.109, 3.61, -5.746], [-8.942, 8.128, -5.748], [-1.277, 5.42, -4.467], [-5.11, 6.324, -4.468], [-3.832, 5.421, -4.467], [-1.277, 1.806, -4.468], [-7.665, 9.937, -4.468], [-0.0, 2.71, -4.469], [-2.554, 2.71, -4.468], [1.277, 1.808, -4.468], [-6.387, 9.035, -4.467], [-6.387, 5.421, -4.467], [-7.664, 6.324, -4.468], [-2.554, 6.323, -4.468], [-6.387, 8.13, -3.194], [-3.832, 4.517, -3.194], [-6.387, 4.517, -3.194], [-1.278, 4.517, -3.194], [-8.942, 8.13, -3.194], [-1.278, 0.903, -3.194], [-7.665, 7.227, -3.194], [-5.11, 3.613, -3.194], [-5.11, 7.227, -3.194], [-2.555, 3.613, -3.194], [-10.22, 7.227, -3.194], [0.0, 3.613, -3.194], [-7.665, 6.323, -1.916], [-2.555, 6.323, -1.916], [-5.11, 6.323, -1.916], [-2.555, 2.71, -1.916], [-7.665, 9.936, -1.916], [0.0, 2.71, -1.916], [-6.387, 9.033, -1.916], [-3.832, 5.42, -1.916], [-6.387, 5.42, -1.916], [-1.278, 5.42, -1.916], [1.278, 1.807, -1.916], [-1.278, 1.807, -1.916], [-6.387, 8.13, -0.639], [-3.832, 4.517, -0.639], [-6.387, 4.517, -0.639], [-1.278, 4.517, -0.639], [-8.942, 8.13, -0.639], [-1.278, 0.903, -0.639], [-7.665, 7.227, -0.639], [-5.11, 3.613, -0.639], [-5.11, 7.227, -0.639], [-2.555, 3.613, -0.639], [0.0, 0.0, -0.639], [0.0, 3.613, -0.639], [-7.665, 6.323, 0.639], [-2.555, 6.323, 0.639], [-5.11, 6.323, 0.639], [-2.555, 2.71, 0.639], [-7.665, 9.936, 0.639], [0.0, 2.71, 0.639], [-6.387, 9.033, 0.639], [-3.832, 5.42, 0.639], [-6.387, 5.42, 0.639], [-1.278, 5.42, 0.639], [-8.942, 9.033, 0.639], [-1.278, 1.807, 0.639], [-6.387, 8.13, 1.916], [-3.832, 4.517, 1.916], [-6.387, 4.517, 1.916], [-1.278, 4.517, 1.916], [-8.942, 8.13, 1.916], [-1.278, 0.903, 1.916], [-7.665, 7.227, 1.916], [-5.11, 3.613, 1.916], [-5.11, 7.227, 1.916], [-2.555, 3.613, 1.916], [-10.22, 7.227, 1.916], [0.0, 3.613, 1.916], [-7.665, 6.323, 3.194], [-2.555, 6.323, 3.194], [-5.11, 6.323, 3.194], [-2.555, 2.71, 3.194], [-7.665, 9.936, 3.194], [0.0, 2.71, 3.194], [-6.387, 9.033, 3.194], [-3.832, 5.42, 3.194], [-6.387, 5.42, 3.194], [-1.278, 5.42, 3.194], [1.278, 1.807, 3.194], [-1.278, 1.807, 3.194], [-1.277, 4.516, 4.468], [-2.554, 3.614, 4.467], [-1.278, 0.904, 4.469], [0.0, 3.614, 4.468], [-0.0, 0.002, 4.467], [-6.387, 8.131, 4.468], [-8.943, 8.131, 4.468], [-7.665, 7.229, 4.466], [-5.11, 3.614, 4.466], [-3.832, 4.516, 4.467], [-5.11, 7.229, 4.465], [-6.387, 4.518, 4.468], [-2.555, 2.707, 5.747], [-1.276, 5.416, 5.746], [-0.0, 2.708, 5.749], [-7.665, 9.936, 5.748], [-1.277, 1.803, 5.748], [-7.664, 6.323, 5.746], [-5.109, 6.322, 5.745], [-6.388, 9.033, 5.745], [-2.554, 6.321, 5.746], [1.278, 1.806, 5.746], [-3.832, 5.418, 5.743], [-6.387, 5.419, 5.744], [-2.554, 3.617, 7.006], [0.0, 3.618, 7.011], [0.001, 0.009, 7.008], [-7.665, 7.236, 7.003], [-5.108, 3.62, 7.001], [-5.11, 7.236, 7.001], [-1.278, 4.518, 7.017], [-1.277, 0.905, 7.02], [-8.941, 8.135, 7.016], [-6.387, 8.135, 7.014], [-6.386, 4.52, 7.013], [-3.831, 4.519, 7.013], [-2.555, 2.689, 8.329], [-7.662, 6.308, 8.324], [-3.833, 5.426, 8.343], [-2.555, 6.302, 8.323], [-6.386, 5.43, 8.343], [-7.663, 9.921, 8.327], [1.279, 1.817, 8.351], [-1.276, 1.812, 8.355], [-5.109, 6.306, 8.322], [-6.386, 9.046, 8.346], [-1.277, 5.424, 8.35], [-0.0, 2.692, 8.331], [-2.555, 3.789, 9.36], [-5.11, 3.792, 9.346], [-5.109, 7.408, 9.349], [-7.662, 7.41, 9.356], [0.002, 0.178, 9.368], [-0.0, 3.786, 9.377], [-6.382, 8.075, 9.558], [-8.937, 8.074, 9.562], [-3.836, 4.458, 9.558], [-3.831, 8.071, 9.556], [1.278, 4.456, 9.569], [-1.282, 4.458, 9.566], [-0.165, 2.637, 12.855], [-3.581, 5.067, 12.949], [-6.977, 7.462, 12.99], [-2.976, 2.29, 12.898], [-9.784, 7.091, 12.943], [-6.395, 4.704, 12.987], [-0.012, 2.869, 15.798], [-3.415, 5.28, 15.853], [-6.829, 7.683, 15.909], [-7.389, 10.502, 15.857], [-0.567, 5.691, 15.821], [-3.983, 8.096, 15.901], [-0.412, 5.899, 18.969], [-3.824, 8.309, 19.008], [-7.232, 10.72, 19.032], [-0.154, 2.653, 18.956], [-3.564, 5.063, 18.989], [-6.975, 7.471, 19.027], [-3.407, 5.276, 22.099], [-6.82, 7.688, 22.186], [0.001, 2.871, 22.118], [-0.56, 5.689, 22.092], [-3.972, 8.095, 22.155], [-7.376, 10.511, 22.171]]}}, {"contact_face": "(11-20)", "contact_strains_percent": [1.9, -6.5], "area_angstrom2": 27.7, "formula": "B45N45Sb10", "electron_barrier_eV": 2.4, "hole_barrier_eV": 3.39, "interface_energy_J_per_m2": 3.32, "k_mesh": [6, 4, 1], "largest_force_eV_per_angstrom": 0.178, "relaxation_settled": true, "thickest_mixed_layer_angstrom": 0.0, "contact_atoms": 10, "contact_atoms_over_3.6_angstrom_from_the_semiconductors": 10, "structure_from_the_learned_potential": {"lattice_angstrom": [[2.555, 3.613, 0.0], [-5.11, 3.613, 0.0], [-0.036, 0.014, 32.7]], "species": ["Sb", "Sb", "N", "N", "N", "B", "B", "B", "B", "B", "B", "N", "N", "N", "N", "N", "N", "B", "B", "B", "N", "B", "B", "B", "N", "N", "N", "N", "N", "B", "B", "B", "N", "N", "N", "B", "B", "B", "N", "N", "N", "B", "B", "B", "N", "N", "N", "B", "B", "B", "N", "N", "N", "B", "B", "B", "N", "N", "N", "B", "B", "B", "N", "N", "N", "B", "B", "B", "N", "N", "N", "B", "B", "B", "B", "B", "B", "N", "N", "N", "N", "N", "N", "B", "B", "B", "B", "B", "B", "N", "N", "N", "Sb", "Sb", "Sb", "Sb", "Sb", "Sb", "Sb", "Sb"], "cartesian_positions_angstrom": [[-0.352, 4.861, -11.46], [-2.641, 6.467, -11.429], [-3.83, 4.444, -8.304], [-1.274, 4.445, -8.304], [1.277, 4.444, -8.296], [0.0, 0.168, -8.083], [0.001, 3.785, -8.066], [-2.553, 3.789, -8.074], [-1.276, 5.411, -7.057], [1.28, 1.797, -7.06], [-1.278, 1.796, -7.057], [-2.552, 6.289, -7.056], [0.001, 2.673, -7.055], [-2.555, 2.677, -7.057], [-1.276, 4.511, -5.745], [-3.831, 4.512, -5.748], [-1.278, 0.896, -5.743], [0.002, -0.004, -5.722], [0.001, 3.608, -5.722], [-2.553, 3.611, -5.723], [-2.554, 6.314, -4.471], [1.278, 1.802, -4.465], [-1.275, 5.415, -4.465], [-1.276, 1.802, -4.464], [-0.0, 2.703, -4.472], [-2.554, 2.703, -4.473], [-1.278, 4.517, -3.194], [-3.832, 4.517, -3.194], [-1.278, 0.903, -3.194], [-2.555, 3.613, -3.194], [-5.11, 3.613, -3.194], [0.0, 3.613, -3.194], [-2.555, 2.71, -1.916], [-2.555, 6.323, -1.916], [0.0, 2.71, -1.916], [-1.278, 5.42, -1.916], [1.278, 1.807, -1.916], [-1.278, 1.807, -1.916], [-1.278, 4.517, -0.639], [-3.832, 4.517, -0.639], [-1.278, 0.903, -0.639], [-2.555, 3.613, -0.639], [0.0, 0.0, -0.639], [0.0, 3.613, -0.639], [-2.555, 2.71, 0.639], [-2.555, 6.323, 0.639], [0.0, 2.71, 0.639], [-1.278, 5.42, 0.639], [-3.832, 5.42, 0.639], [-1.278, 1.807, 0.639], [-1.278, 4.517, 1.916], [-3.832, 4.517, 1.916], [-1.278, 0.903, 1.916], [-2.555, 3.613, 1.916], [-5.11, 3.613, 1.916], [0.0, 3.613, 1.916], [-2.555, 2.71, 3.194], [-2.555, 6.323, 3.194], [0.0, 2.71, 3.194], [-1.278, 5.42, 3.194], [1.278, 1.807, 3.194], [-1.278, 1.807, 3.194], [-1.281, 4.516, 4.467], [-1.28, 0.902, 4.467], [-3.837, 4.516, 4.468], [-0.002, 3.616, 4.461], [-2.558, 3.615, 4.464], [-0.002, -0.0, 4.463], [-0.003, 2.707, 5.744], [-2.56, 2.701, 5.743], [-2.557, 6.318, 5.746], [-1.278, 1.804, 5.738], [-1.281, 5.415, 5.739], [1.275, 1.805, 5.737], [-0.003, 3.614, 6.993], [-2.558, 3.614, 6.991], [-0.002, 0.001, 6.995], [-1.281, 0.899, 7.016], [-3.835, 4.513, 7.017], [-1.281, 4.512, 7.017], [-0.001, 2.679, 8.326], [-2.56, 2.681, 8.327], [-2.557, 6.294, 8.328], [-1.282, 5.416, 8.328], [-1.28, 1.802, 8.331], [1.278, 1.802, 8.33], [0.0, 3.788, 9.339], [-2.56, 3.792, 9.343], [-0.003, 0.177, 9.35], [1.273, 4.452, 9.569], [-1.279, 4.445, 9.569], [-3.834, 4.453, 9.574], [-2.691, 6.484, 12.7], [-0.399, 4.879, 12.746], [-4.197, 4.822, 14.707], [-1.448, 2.895, 14.737], [-0.392, 4.9, 16.997], [-2.673, 6.491, 16.987], [-4.199, 4.828, 19.268], [-1.452, 2.903, 19.245]]}, "structure_relaxed_in_r2scan": {"lattice_angstrom": [[2.555, 3.613, 0.0], [-5.11, 3.613, 0.0], [-0.083, 0.001, 33.599]], "species": ["Sb", "Sb", "N", "N", "N", "B", "B", "B", "B", "B", "B", "N", "N", "N", "N", "N", "N", "B", "B", "B", "N", "B", "B", "B", "N", "N", "N", "N", "N", "B", "B", "B", "N", "N", "N", "B", "B", "B", "N", "N", "N", "B", "B", "B", "N", "N", "N", "B", "B", "B", "N", "N", "N", "B", "B", "B", "N", "N", "N", "B", "B", "B", "N", "N", "N", "B", "B", "B", "N", "N", "N", "B", "B", "B", "B", "B", "B", "N", "N", "N", "N", "N", "N", "B", "B", "B", "B", "B", "B", "N", "N", "N", "Sb", "Sb", "Sb", "Sb", "Sb", "Sb", "Sb", "Sb"], "cartesian_positions_angstrom": [[-0.159, 4.878, -11.835], [-2.545, 6.554, -11.817], [-3.831, 4.468, -8.293], [-1.278, 4.467, -8.291], [1.276, 4.47, -8.288], [-0.0, 0.189, -8.093], [-0.0, 3.804, -8.083], [-2.555, 3.803, -8.085], [-1.279, 5.436, -7.077], [1.278, 1.82, -7.077], [-1.277, 1.824, -7.075], [-2.556, 6.313, -7.058], [0.002, 2.698, -7.057], [-2.556, 2.698, -7.057], [-1.276, 4.523, -5.743], [-3.831, 4.519, -5.743], [-1.281, 0.907, -5.744], [-0.002, 0.011, -5.733], [-0.002, 3.62, -5.731], [-2.552, 3.623, -5.733], [-2.555, 6.323, -4.474], [1.277, 1.806, -4.473], [-1.276, 5.42, -4.472], [-1.279, 1.805, -4.473], [-0.001, 2.708, -4.472], [-2.554, 2.711, -4.474], [-1.278, 4.517, -3.194], [-3.832, 4.517, -3.194], [-1.278, 0.903, -3.194], [-2.555, 3.613, -3.194], [-5.11, 3.613, -3.194], [0.0, 3.613, -3.194], [-2.555, 2.71, -1.916], [-2.555, 6.323, -1.916], [0.0, 2.71, -1.916], [-1.278, 5.42, -1.916], [1.278, 1.807, -1.916], [-1.278, 1.807, -1.916], [-1.278, 4.517, -0.639], [-3.832, 4.517, -0.639], [-1.278, 0.903, -0.639], [-2.555, 3.613, -0.639], [0.0, 0.0, -0.639], [0.0, 3.613, -0.639], [-2.555, 2.71, 0.639], [-2.555, 6.323, 0.639], [0.0, 2.71, 0.639], [-1.278, 5.42, 0.639], [-3.832, 5.42, 0.639], [-1.278, 1.807, 0.639], [-1.278, 4.517, 1.916], [-3.832, 4.517, 1.916], [-1.278, 0.903, 1.916], [-2.555, 3.613, 1.916], [-5.11, 3.613, 1.916], [0.0, 3.613, 1.916], [-2.555, 2.71, 3.194], [-2.555, 6.323, 3.194], [0.0, 2.71, 3.194], [-1.278, 5.42, 3.194], [1.278, 1.807, 3.194], [-1.278, 1.807, 3.194], [-1.278, 4.515, 4.467], [-1.277, 0.903, 4.468], [-3.834, 4.516, 4.468], [0.0, 3.613, 4.469], [-2.556, 3.613, 4.469], [-0.0, -0.001, 4.47], [-0.001, 2.708, 5.747], [-2.555, 2.705, 5.746], [-2.556, 6.32, 5.749], [-1.277, 1.803, 5.749], [-1.278, 5.416, 5.749], [1.276, 1.804, 5.749], [-0.001, 3.619, 7.007], [-2.556, 3.618, 7.006], [-0.0, 0.007, 7.008], [-1.279, 0.905, 7.019], [-3.832, 4.518, 7.02], [-1.279, 4.518, 7.02], [0.0, 2.696, 8.331], [-2.556, 2.696, 8.331], [-2.556, 6.311, 8.333], [-1.279, 5.434, 8.351], [-1.278, 1.82, 8.351], [1.278, 1.82, 8.353], [0.0, 3.801, 9.358], [-2.556, 3.801, 9.359], [-0.001, 0.185, 9.369], [1.276, 4.466, 9.565], [-1.278, 4.464, 9.565], [-3.832, 4.465, 9.568], [-2.627, 6.556, 13.076], [-0.24, 4.878, 13.094], [-4.009, 4.813, 15.091], [-1.428, 2.993, 15.104], [-0.268, 4.91, 17.424], [-2.598, 6.554, 17.424], [-4.011, 4.813, 19.762], [-1.43, 2.993, 19.747]]}}, {"contact_face": "(11-20)", "contact_strains_percent": [1.9, -6.5], "area_angstrom2": 27.7, "formula": "B42N42Sb10", "electron_barrier_eV": 2.42, "hole_barrier_eV": 3.36, "interface_energy_J_per_m2": 3.32, "k_mesh": [6, 4, 1], "largest_force_eV_per_angstrom": 0.178, "relaxation_settled": true, "thickest_mixed_layer_angstrom": 0.0, "contact_atoms": 10, "contact_atoms_over_3.6_angstrom_from_the_semiconductors": 10, "structure_from_the_learned_potential": {"lattice_angstrom": [[-2.555, 3.613, 0.0], [-5.11, -3.613, 0.0], [1.207, -1.775, 31.43]], "species": ["Sb", "Sb", "N", "N", "N", "B", "B", "B", "B", "B", "B", "N", "N", "N", "N", "N", "N", "B", "B", "B", "N", "N", "N", "B", "B", "B", "N", "N", "N", "B", "B", "B", "N", "N", "N", "B", "B", "B", "N", "N", "N", "B", "B", "B", "N", "N", "N", "B", "B", "B", "N", "N", "N", "B", "B", "B", "N", "B", "B", "N", "B", "N", "N", "N", "N", "B", "B", "B", "B", "B", "B", "N", "N", "N", "B", "N", "N", "B", "N", "B", "B", "B", "B", "N", "N", "N", "Sb", "Sb", "Sb", "Sb", "Sb", "Sb", "Sb", "Sb"], "cartesian_positions_angstrom": [[-3.457, -0.538, -10.193], [-1.154, 1.067, -10.138], [-2.559, -0.971, -7.028], [-2.557, 2.643, -7.027], [-5.109, -0.963, -7.018], [-6.387, -1.628, -6.806], [-3.835, 1.988, -6.801], [-3.837, -1.627, -6.79], [-2.558, -0.005, -5.78], [-5.116, -3.617, -5.784], [-5.112, -0.002, -5.778], [-3.834, 0.876, -5.783], [-1.283, 0.879, -5.779], [-6.392, 0.873, -5.779], [-2.554, -0.907, -4.469], [-2.559, 2.712, -4.473], [-5.111, -0.905, -4.469], [-3.831, 1.808, -4.447], [-3.833, -1.804, -4.446], [-6.39, -1.8, -4.445], [-3.832, -2.71, -3.194], [-3.832, 0.903, -3.194], [-1.278, 0.903, -3.194], [-2.555, 0.0, -3.194], [0.0, 0.0, -3.194], [-5.11, 0.0, -3.194], [-2.555, -0.903, -1.916], [-2.555, 2.71, -1.916], [-5.11, -0.903, -1.916], [-1.278, 1.807, -1.916], [-3.832, -1.807, -1.916], [-3.832, 1.807, -1.916], [-1.278, 0.903, -0.639], [-3.832, -2.71, -0.639], [-3.832, 0.903, -0.639], [-5.11, 0.0, -0.639], [-2.555, 0.0, -0.639], [0.0, 0.0, -0.639], [-5.11, -0.903, 0.639], [-2.555, -0.903, 0.639], [-2.555, 2.71, 0.639], [-3.832, 1.807, 0.639], [-1.278, 1.807, 0.639], [-3.832, -1.807, 0.639], [-3.832, 0.903, 1.916], [-1.278, 0.903, 1.916], [-3.832, -2.71, 1.916], [-2.555, 3.613, 1.916], [-5.11, 0.0, 1.916], [-2.555, 0.0, 1.916], [-2.555, 2.71, 3.194], [-5.11, -0.903, 3.194], [-2.555, -0.903, 3.194], [-3.832, -1.807, 3.194], [-3.832, 1.807, 3.194], [-1.278, 1.807, 3.194], [-3.832, 0.898, 4.468], [-2.556, -0.003, 4.463], [-5.108, -0.002, 4.463], [-3.832, -2.716, 4.468], [-5.108, -3.614, 4.462], [-1.279, 0.896, 4.469], [-2.555, -0.91, 5.744], [-2.557, 2.704, 5.742], [-5.11, -0.91, 5.743], [-3.832, 1.801, 5.74], [-3.832, -1.812, 5.739], [-6.387, -1.811, 5.739], [-5.111, -3.614, 6.992], [-2.557, -0.001, 6.995], [-5.11, -0.003, 6.992], [-3.833, -2.718, 7.016], [-1.28, 0.898, 7.02], [-3.835, 0.898, 7.02], [-3.833, -1.816, 8.33], [-5.112, -0.937, 8.327], [-2.557, 2.681, 8.329], [-6.39, -1.814, 8.334], [-2.558, -0.932, 8.332], [-3.835, 1.801, 8.333], [-5.116, 0.173, 9.339], [-2.56, 0.179, 9.347], [-5.115, -3.438, 9.354], [-6.389, 0.836, 9.569], [-1.284, 0.836, 9.577], [-3.84, 0.831, 9.575], [-2.502, 2.897, 12.696], [-4.8, 1.288, 12.746], [-1.01, 1.232, 14.703], [-3.756, -0.705, 14.731], [-4.799, 1.318, 16.988], [-2.516, 2.905, 16.991], [-1.01, 1.238, 19.273], [-3.758, -0.692, 19.239]]}, "structure_relaxed_in_r2scan": {"lattice_angstrom": [[-2.555, 3.613, 0.0], [-5.11, -3.613, 0.0], [1.287, -1.878, 32.319]], "species": ["Sb", "Sb", "N", "N", "N", "B", "B", "B", "B", "B", "B", "N", "N", "N", "N", "N", "N", "B", "B", "B", "N", "N", "N", "B", "B", "B", "N", "N", "N", "B", "B", "B", "N", "N", "N", "B", "B", "B", "N", "N", "N", "B", "B", "B", "N", "N", "N", "B", "B", "B", "N", "N", "N", "B", "B", "B", "N", "B", "B", "N", "B", "N", "N", "N", "N", "B", "B", "B", "B", "B", "B", "N", "N", "N", "B", "N", "N", "B", "N", "B", "B", "B", "B", "N", "N", "N", "Sb", "Sb", "Sb", "Sb", "Sb", "Sb", "Sb", "Sb"], "cartesian_positions_angstrom": [[-3.665, -0.461, -10.553], [-1.281, 1.208, -10.535], [-2.555, -0.964, -7.014], [-2.555, 2.652, -7.013], [-5.108, -0.961, -7.01], [-6.386, -1.628, -6.814], [-3.832, 1.987, -6.809], [-3.832, -1.627, -6.808], [-2.553, 0.008, -5.801], [-5.109, -3.604, -5.799], [-5.11, 0.011, -5.798], [-3.83, 0.886, -5.778], [-1.276, 0.886, -5.776], [-6.388, 0.889, -5.774], [-2.555, -0.899, -4.463], [-2.558, 2.71, -4.463], [-5.107, -0.899, -4.464], [-3.835, 1.813, -4.455], [-3.831, -1.798, -4.452], [-6.386, -1.797, -4.454], [-3.832, -2.71, -3.194], [-3.832, 0.903, -3.194], [-1.278, 0.903, -3.194], [-2.555, 0.0, -3.194], [0.0, 0.0, -3.194], [-5.11, 0.0, -3.194], [-2.555, -0.903, -1.916], [-2.555, 2.71, -1.916], [-5.11, -0.903, -1.916], [-1.278, 1.807, -1.916], [-3.832, -1.807, -1.916], [-3.832, 1.807, -1.916], [-1.278, 0.903, -0.639], [-3.832, -2.71, -0.639], [-3.832, 0.903, -0.639], [-5.11, 0.0, -0.639], [-2.555, 0.0, -0.639], [0.0, 0.0, -0.639], [-5.11, -0.903, 0.639], [-2.555, -0.903, 0.639], [-2.555, 2.71, 0.639], [-3.832, 1.807, 0.639], [-1.278, 1.807, 0.639], [-3.832, -1.807, 0.639], [-3.832, 0.903, 1.916], [-1.278, 0.903, 1.916], [-3.832, -2.71, 1.916], [-2.555, 3.613, 1.916], [-5.11, 0.0, 1.916], [-2.555, 0.0, 1.916], [-2.555, 2.71, 3.194], [-5.11, -0.903, 3.194], [-2.555, -0.903, 3.194], [-3.832, -1.807, 3.194], [-3.832, 1.807, 3.194], [-1.278, 1.807, 3.194], [-3.831, 0.902, 4.468], [-2.553, -0.0, 4.47], [-5.109, -0.0, 4.47], [-3.833, -2.711, 4.468], [-5.111, -3.614, 4.47], [-1.276, 0.905, 4.469], [-2.554, -0.906, 5.749], [-2.555, 2.709, 5.751], [-5.109, -0.904, 5.751], [-3.831, 1.803, 5.749], [-3.832, -1.81, 5.748], [-6.387, -1.808, 5.75], [-5.109, -3.604, 7.009], [-2.555, 0.006, 7.008], [-5.107, 0.006, 7.011], [-3.829, -2.708, 7.018], [-1.279, 0.906, 7.02], [-3.831, 0.906, 7.02], [-3.829, -1.793, 8.35], [-5.108, -0.919, 8.334], [-2.552, 2.7, 8.334], [-6.387, -1.794, 8.354], [-2.551, -0.918, 8.332], [-3.828, 1.82, 8.354], [-5.108, 0.186, 9.361], [-2.55, 0.186, 9.362], [-5.106, -3.428, 9.372], [-6.384, 0.854, 9.565], [-1.274, 0.851, 9.569], [-3.829, 0.847, 9.566], [-2.544, 2.949, 13.079], [-4.927, 1.277, 13.092], [-1.156, 1.211, 15.094], [-3.742, -0.611, 15.104], [-4.896, 1.313, 17.427], [-2.565, 2.953, 17.43], [-1.156, 1.21, 19.767], [-3.742, -0.61, 19.748]]}}], "run_times": ["structure search with the learned potential PET-MAD, 3 runs (94 to 222 atoms): 400 to 1,320 s each on 16 vCPUs (AMD EPYC, Intel Xeon).", "r²SCAN relaxation in our DFT code, 3 runs (94 to 222 atoms): 105 to 299 s each on 16 vCPUs (AMD EPYC, Intel Xeon).", "r²SCAN single point in our DFT code (222 atoms): 355 s on 16 vCPUs (AMD EPYC).", "r²SCAN single point in our DFT code, 2 runs (94 to 100 atoms): 41 to 45 s each on 16 vCPUs (AMD EPYC, Intel Xeon)."]}